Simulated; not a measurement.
{"title": "A matched pair for the selective deposition of Ru: Ru(EtCp)₂, with BuPO₃H₂ as the inhibitor, on Mo(110) and on SiOCH", "precursor": "Ru(EtCp)₂ [bis(ethylcyclopentadienyl)ruthenium]", "inhibitor": "BuPO₃H₂ [butylphosphonic acid]", "co-reactant": "H₂ [hydrogen]", "series": ["Selective deposition: Ru(EtCp)₂ [bis(ethylcyclopentadienyl)ruthenium], after BuPO₃H₂ [butylphosphonic acid], on two surfaces. The first is each member in turn, and the second is methylated amorphous SiO₂ (a model of SiOCH), with 2.8 Si–CH₃ and 1.4 OH per nm²", "Selective deposition: Ru(EtCp)₂ [bis(ethylcyclopentadienyl)ruthenium], after each inhibitor, on two surfaces. The first is bare Mo(110), and the second is methylated amorphous SiO₂ (a model of SiOCH), with 2.8 Si–CH₃ and 1.4 OH per nm²"], "method": "Plane-wave PAW DFT, on periodic slabs. Learned potentials quenched any glass and proposed the poses and paths, and r²SCAN+rVV10 refined the lowest, so it gives the structures, bond lengths and charges. The other functionals' energies are single points on those structures, with hybrids only where the slab has a gap. A lower pose or path may exist, and only a few sorts of first reaction were searched. On a layer those were up to three sorts at what is left of the surface, and one attack on the inhibitor.", "known_errors": "Such calculations failed our test of whether they predict a measured selectivity. A kinetic rule, which we fixed beforehand, turned their energies into a call of growth on one surface, on the other, or with no selectivity. It was right for 22 of 50 published cases (44%), where always saying “no selectivity” is right for 25. Of the 25 selective cases it got 6 and had 3 backwards, and it called 9 of the other 25 selective. Where all the functionals agreed it was right for 19 of 38. On 24 further cases it got 11, as does that same guess. This tests the slabs, the energies and that rule together, and says nothing of any one energy's accuracy. The simpler comparisons of rates that are given here weren't tested themselves, and neither they nor the methods' agreement should be read as a forecast of whether or where a film grows. Each surface is one small, ideal patch, which is taken to stay as it is. A rate is that of the most reactive site that was found, however scarce, so a face with few such sites can seem as reactive as one with many. Steps, grain boundaries, dirt, later reactions, the precursor's decomposition in the gas and the growth of nuclei are left out, so a ratio of first steps' rates isn't a film's selectivity. This method's transition states missed our check against measurements: r²SCAN+rVV10 put 18 of 19, mostly of small molecules on silicon and metals, lower against the gas than experiments do, and was off by 0.38 eV on average (76% of their mean size, or 3.7 decades in a rate at 250 °C), and rev-vdW-DF2 by 0.30 eV (59%). A second check judged r²SCAN+rVV10's mean errors by pass marks that we fixed beforehand. Its measurements are mostly of small molecules, and its desorptions mostly of weakly bound ones, near 200 K. The 55 free-energy barriers to desorption from metals were 22% off, mostly too high, which passes, but is no better than guessing one value for all (rev-vdW-DF2 was 30% off, mostly too low, and misses). Without Au and Ag r²SCAN+rVV10's error is 32%, which would miss. The 31 on bare oxides and graphite were 18% off, which passes (rev-vdW-DF2 was 29% off, and misses). The 20 prefactors of desorption were 1.5 decades off, mostly too high, which only just passes, but is no better than guessing one value for all. The 16 free-energy barriers to a first reaction on metals were 26% off, mostly too low, which misses (rev-vdW-DF2 was 26% off, mostly too low, and misses). The 14 free-energy barriers to a layer's decomposition on metals were 51% off, mostly too high, which misses, and is no better than guessing one value for all (rev-vdW-DF2 was 50% off, and misses). The worst was four times too high, in a perfect layer that left its fragments no free site, and 3 more layers gave no value. The 10 chances that a precursor reacts at a collision were 4.2 decades off, too high in 8, which misses, and is no better than guessing one value for all (rev-vdW-DF2 was 4.0 decades off, too high in 8, and misses). About half of those references are our estimates from the dose that saturates a face, whereas the calculation is for its best site. The 12 chances that H₂ or CH₄ reacts at a collision with a metal were 1.6 decades off, too high in 12, which passes (rev-vdW-DF2 was 1.0 decades off, too high in 10, and passes). The 43 full layers' densities were 27% off, which misses. On metals the outcome was right for 42 of 43 molecules that react on heating, and 18 of 27 that leave whole, which misses. Another 5 of its slowest cases hadn't ended. No rate was checked for a precursor of Mo, Ru or Hf, on a native oxide, or for any precursor on a layer. The SiOCH slab may not be in its lowest form. ", "definitions": "Energies are electronic ones, in eV, with no zero-point term. A binding energy, a top and a reaction energy count from the surface and the molecule apart, and are negative where they lie lower. A reaction's top is its highest saddle, or what stands in for one, and its products may lie higher still. Its barrier is that top above the whole molecule's bound state, as it's given. No barrier was searched between that state and the gas or a path's start, so the desorption barrier is taken as the binding's size. A reaction's values are those of the site where its path was followed, and its product may lie lower at another. A table of the fastest reaction's rates takes each method's own fastest at each temperature. But on a layer each reaction's way in from the gas was followed too, and gives the top where it's the harder step. A layer's loss counts from the intact layer, with any co-reactant apart. It's that of one of the better-held molecules, so a weaker one may go sooner, and the last ones later. A method that has no value for it is given r²SCAN+rVV10's in the fates. Those and the uptakes are a freshly dosed layer's, before any co-reactant. A star marks what is bound to the surface, and ·H a molecule or ligand that has taken up a hydrogen.", "rates": {"about": "Rates are by transition-state theory, from each named method's energies on r²SCAN+rVV10's structures, with a value for each temperature. The spread is the range of the methods' logarithms. rev-vdW-DF2 and optB88-vdW are close kin, so their agreement shows little. Gases are ideal, with their translation, rigid rotation, symmetry number and spin. Calculated vibrations are r²SCAN+rVV10's harmonic ones, of the whole molecule and of the surface's light atoms that it engages. A small imaginary one counts as real, and any under 50 cm⁻¹ is raised to that. Estimated vibrations come from a rule of ours, which turns a gas's rigid motions into soft vibrations and is fitted to calculated ones, so their prefactors are only typical ones. On 919 calculated states, most of them outside that fit, it misses the free energy's thermal part by 12% on average (about 13-fold in a rate at 280 °C), and by far more with bulky ligands, so it's shifted to match a like calculated state where there is one. For a bulky precursor that is bonded or reacting on an insulator's layer, that shift instead comes from fits of ours to how tightly its structure is held, made on about 4,000 calculated states. With each face left out in turn, they miss those states' thermal part by 5% on average (about threefold in a rate at 250 °C). They're less sure in the most crowded states, and at a top that is no saddle. On a conductor's layer the same fits are used, and are less sure, since they were made on insulators. They're corrected there by half of their mean miss on the clean face, for that precursor or else for others. Every site is taken to cover 0.2 nm², to match the calculated one, to ignore its neighbours and to trap each molecule that strikes it while it's empty. Desorption follows from that by detailed balance. “At once” marks a constant over kT/h, about 10¹³ s⁻¹, where this theory fails and no spread is given. A reaction's rate is how fast an unreacted site is converted for good, if that were its only reaction. A product can fall back until its by-product leaves, or until a further step uses it up, which is assumed to take a second. Only the time that a site spends unreacted is counted, so a rate can exceed that step's. A layer's group that leaves as a molecule counts as lost only once it's in the gas. An H atom that splits off an arriving molecule on a metal is assumed not to return. The rate includes the wait for a molecule, so it can't exceed the collisions, and methods that all reach that limit may still differ on the barrier. Tunnelling, other conformers and a weakly bound molecule's free gliding are left out, so the spread isn't the whole error. These are single steps on an ideal face, and not rates of growth.", "celsius": [150, 250, 350], "pressures_Pa": {"precursor": 10, "inhibitor": 100, "co-reactant": 100}}, "surfaces": {"Mo(110)": {"is": "bare Mo(110)", "work_function_eV": {"r²SCAN+rVV10": 4.74}}, "SiOCH": {"is": "methylated amorphous SiO₂ (a model of SiOCH), with 2.8 Si–CH₃ and 1.4 OH per nm²", "note": "This is one patch of 1.5 nm² of one glass, whose sites differ from each other and from other patches'. It has strained small rings, and hollows about 5 Å deep. Its methyls are all on top, where a real low-k film also has them inside, and often pores.", "slab's_band_edges_from_the_vacuum_eV": {"r²SCAN+rVV10": {"highest_filled": -7.73, "lowest_empty": -1.43}, "HSE06-D3(BJ)": {"highest_filled": -8.57, "lowest_empty": -1.24}}}}, "precursor_on_the_clean_surfaces": {"SiOCH": {"whole_molecule": {"shortest_distances_Å": {"its C to the face's H": 2.1}, "bader_charge_of_the_bound_molecule_e": 0.03, "binding_energy_eV": {"r²SCAN+rVV10": -0.84, "rev-vdW-DF2": -0.77, "optB88-vdW": -1.1, "HSE06-D3(BJ)": -0.97, "ωB97M-V": -0.9, "spread": "0.33 eV (39%)"}, "vibrations": "calculated", "desorption": {"log10_prefactor_per_second_at_250_C": 17.3, "log10_rate_constant_per_second": {"r²SCAN+rVV10": [8.6, 10.3, 11.4], "rev-vdW-DF2": [9.3, 10.9, 11.9], "optB88-vdW": [5.5, 7.8, 9.3], "HSE06-D3(BJ)": [7.0, 9.0, 10.3], "ωB97M-V": [7.8, 9.6, 10.8], "spread": [3.8, 3.1, 2.6]}}}, "fastest_reaction_by_r²SCAN+rVV10_at_250_C": {"equation": "O–H* + Ru(EtCp)₂ → O–Ru(EtCp)* + EtCpH", "doubts": ["Some of these results are doubtful; see the notes after them."], "sort": "exchange of its EtCp with the face's O–H", "lengths_at_its_top_Å": {"O–H, parting": 1.24, "H–C, forming": 1.35, "Ru–O, forming": 2.17}, "reaction_energy_with_the_by_product_in_the_gas_eV": {"r²SCAN+rVV10": 1.98, "rev-vdW-DF2": 1.89, "optB88-vdW": 1.57, "HSE06-D3(BJ)": 1.96, "ωB97M-V": 2.02, "spread": "0.45 eV (23%)"}, "desorption_barrier_of_the_by_product_eV": {"r²SCAN+rVV10": 1.73, "rev-vdW-DF2": 1.62, "optB88-vdW": 1.71, "HSE06-D3(BJ)": 1.57, "ωB97M-V": 1.57, "spread": "0.16 eV (9%)"}, "vibrations": "calculated", "log10_prefactor_per_second_at_250_C": 12.2, "notes_on_the_results": {"doubts": ["A stretch of its way has no located saddle, and a higher one may lie there."]}}}}, "inhibitor_on_the_clean_surfaces": {"Mo(110)": {"cell": "1.12 nm², 64 atoms before the gas, 3×3 k-points and 540 eV", "whole_molecule": {"shortest_distances_Å": {"its O to the face's Mo": 2.25}, "its_most_stretched_bond": "P–O, by 4%", "bader_charge_of_the_bound_molecule_e": -0.18, "binding_energy_eV": {"r²SCAN+rVV10": -2.02, "rev-vdW-DF2": -1.75, "optB88-vdW": -1.84, "spread": "0.27 eV (13%)"}, "vibrations": "calculated", "desorption": {"log10_prefactor_per_second_at_250_C": 19.0, "log10_rate_constant_per_second": {"r²SCAN+rVV10": [-4.9, -0.3, 2.8], "rev-vdW-DF2": [-1.8, 2.2, 4.9], "optB88-vdW": [-2.9, 1.3, 4.2], "spread": [3.1, 2.5, 2.1]}}}, "fastest_reaction_by_r²SCAN+rVV10_at_250_C": {"equation": "BuPO₃H₂ → O₂P(OH)Bu* + H*, by O–H scission", "doubts": ["Some of these results are doubtful; see the notes after them."], "sort": "scission of its O–H bond", "lengths_at_its_top_Å": {"O–H, parting": 1.22}, "bader_charge_of_the_gas's_atoms_at_its_end_e": -1.27, "vibrations": "calculated", "log10_prefactor_per_second_at_250_C": 12.9, "notes_on_the_results": {"doubts": ["Its reaction energy is that of a lower form of the product, to which no way was calculated."]}}, "other_reactions": [{"equation": "BuPO₃H₂ → C₄H₁₀O₃P* + H*, by C–H scission", "doubts": ["Some of these results are doubtful; see the notes after them."], "notes_on_the_results": {"doubts": ["Its reaction energy is that of a lower form of the product, to which no way was calculated."]}}, {"equation": "BuPO₃H₂ → PC₄H₁₁O₂* + O*", "doubts": ["Some of these results are doubtful; see the notes after them."], "notes_on_the_results": {"doubts": ["Its reaction energy is that of a lower form of the product, to which no way was calculated."]}}]}, "SiOCH": {"whole_molecule": {"shortest_distances_Å": {"its O to the face's H": 1.67, "its H to the face's O": 1.85}, "bader_charge_of_the_bound_molecule_e": 0.0, "binding_energy_eV": {"r²SCAN+rVV10": -1.29, "rev-vdW-DF2": -1.19, "optB88-vdW": -1.42, "HSE06-D3(BJ)": -1.35, "ωB97M-V": -1.29, "spread": "0.23 eV (18%)"}, "vibrations": "calculated", "desorption": {"log10_prefactor_per_second_at_250_C": 19.5, "log10_rate_constant_per_second": {"r²SCAN+rVV10": [5.1, 9.7], "rev-vdW-DF2": [6.4, 8.9, 10.6], "optB88-vdW": [3.6, 6.6, 8.7], "HSE06-D3(BJ)": [4.4, 7.3, 9.3], "ωB97M-V": [5.1, 9.7]}}}, "fastest_reaction_by_r²SCAN+rVV10_at_250_C": {"equation": "OH* + BuPO₃H₂ → O₂P(OH)Bu* + H₂O", "sort": "condensation of its O–H with the face's O–H group", "lengths_at_its_top_Å": {"O–H, parting": 1.62, "Si–O, parting": 2.16, "H–O, forming": 1.0, "Si–O, forming": 1.68}, "reaction_energy_with_the_by_product_in_the_gas_eV": {"r²SCAN+rVV10": -0.32, "rev-vdW-DF2": -0.29, "optB88-vdW": -0.45, "HSE06-D3(BJ)": -0.42, "ωB97M-V": -0.37, "spread": "0.16 eV (50%)"}, "the_same_with_the_product_settled_to_a_lower_form_which_the_rates_do_not_use_eV": {"r²SCAN+rVV10": -0.58, "rev-vdW-DF2": -0.48, "optB88-vdW": -0.74, "HSE06-D3(BJ)": -0.67, "ωB97M-V": -0.69, "spread": "0.26 eV (45%)"}, "desorption_barrier_of_the_by_product_eV": {"r²SCAN+rVV10": 0.53, "rev-vdW-DF2": 0.46, "optB88-vdW": 0.53, "HSE06-D3(BJ)": 0.48, "ωB97M-V": 0.5, "spread": "0.07 eV (13%)"}, "vibrations": "calculated", "log10_prefactor_per_second_at_250_C": 11.7}, "other_reactions": [{"equation": "BuPO₃H₂ → O₂P(OH)Bu* + H*, by O–H scission, opening one of the face's Si–O bonds", "notes_on_the_results": {"doubts": ["At 250 °C its product mostly falls back.", "A path with a saddle 0.29 eV lower was passed over, for its poorer product or its other stages."]}}]}}, "inhibitor_layers": {"Mo(110)": {"form": "a layer of PC₄H₁₀O₃ from BuPO₃H₂, held by O–Mo bonds (BuPO₃H₂ → PC₄H₁₀O₃* + ½ H₂)", "doubts": ["Some of these results are doubtful; see the notes after them."], "height_Å": 8.9, "bonds_to_the_face": {"O–Mo": {"for_each_molecule": 2.8, "mean_Å": 2.26}}, "share_of_the_face_hidden_from_above": 1.0, "widest_opening_from_above_Å": 0.0, "widest_opening_with_one_missing_Å": 0.2, "energy_of_adding_the_first_eV": {"r²SCAN+rVV10": -3.11, "rev-vdW-DF2": -2.81, "optB88-vdW": -2.94, "spread": "0.30 eV (10%)"}, "loss_by_heat": {"equation": "2 PC₄H₁₀O₃* → PC₄H₁₀O₂* + PC₄H₉O₃* + HO*", "doubts": ["An acid's layer on a metal may also decompose by C–H scission, which wasn't searched, and so may go far sooner than this.", "Some of these results are doubtful; see the notes after them."], "reaction_energy_eV": {"r²SCAN+rVV10": 0.24, "rev-vdW-DF2": 0.19, "optB88-vdW": 0.3, "spread": "0.11 eV (46%)"}, "vibrations": "calculated and estimated", "log10_rate_of_crossing_its_top_per_molecule_per_second": {"r²SCAN+rVV10": [-5.3, -1.7, 0.7], "rev-vdW-DF2": [-3.5, -0.3, 1.9], "optB88-vdW": [-5.8, -2.1, 0.4], "spread": [2.3, 1.8, 1.5]}, "notes_on_the_results": {"doubts": ["In 2 PC₄H₁₀O₃* → PC₄H₁₀O₂* + PC₄H₉O₃* + HO* nothing was followed to the gas. Its products lie where the path ended, which may be far above their lowest places. So the molecule may decompose nearly as fast as it crosses that top.", "No result was reached for P–C scission, which might be fast."]}}, "loss_by_H₂": {"equation": "C₄H₁₀O₃P* + H₂ → BuPO₃H₂ + H*", "doubts": ["Some of these results are doubtful; see the notes after them."], "reaction_energy_with_the_by_product_in_the_gas_eV": {"r²SCAN+rVV10": 1.15, "rev-vdW-DF2": 0.74, "optB88-vdW": 1.12, "spread": "0.41 eV (36%)"}, "vibrations": "calculated", "log10_rate_per_molecule_per_second": {"r²SCAN+rVV10": [-9.1, -6.6, -4.9], "rev-vdW-DF2": [-9.9, -7.2, -5.4], "optB88-vdW": [-11.2, -8.3, -6.3], "spread": [2.1, 1.7, 1.4]}, "notes_on_the_results": {"doubts": ["Another proposed path, which might be lower, came to nothing in DFT.", "A stretch of its way has no located saddle, and a higher one may lie there.", "This is of H₂'s binding. No bound state of the whole molecule was found.", "The layer is crowded, in that its weakest molecule gains 1.9 eV less than a lone one in r²SCAN+rVV10. Any one molecule's loss can relieve that, so a fast loss may only thin the layer."]}}, "notes_on_the_results": {"doubts": ["The program warned of the cell with 10 molecules (density in vacuum)."]}}, "SiOCH": {"form": "a layer of PC₄H₁₀O₃ from BuPO₃H₂, held by O–Si bonds, in place of some of the face's OH (BuPO₃H₂ + OH* → PC₄H₁₀O₃* + H₂O)", "doubts": ["Some of these results are doubtful; see the notes after them."], "molecules_in_the_cell": 1, "molecules_per_nm2": 0.7, "height_Å": 2.3, "bonds_to_the_face": {"O–Si": {"for_each_molecule": 1.0, "mean_Å": 1.64}}, "share_of_the_face_hidden_from_above": 0.27, "widest_opening_from_above_Å": 8.3, "face's_protons_left_in_the_cell": {"O–H": 1}, "energy_of_adding_the_first_eV": {"r²SCAN+rVV10": -0.58, "rev-vdW-DF2": -0.48, "optB88-vdW": -0.73, "HSE06-D3(BJ)": -0.67, "ωB97M-V": -0.69, "spread": "0.25 eV (43%)"}, "loss_by_H₂": {"equation": "C₄H₁₀O₃P* + H₂ → BuPO₃H₂ + H*", "reaction_energy_with_the_by_product_in_the_gas_eV": {"r²SCAN+rVV10": 1.68, "rev-vdW-DF2": 1.48, "optB88-vdW": 1.78, "HSE06-D3(BJ)": 1.64, "ωB97M-V": 1.73, "spread": "0.30 eV (18%)"}, "vibrations": "calculated", "log10_rate_per_molecule_per_second": {"r²SCAN+rVV10": [-16.1, -12.4, -9.9], "rev-vdW-DF2": [-15.3, -11.8, -9.4], "optB88-vdW": [-17.2, -13.3, -10.7], "HSE06-D3(BJ)": [-16.0, -12.4, -9.9], "ωB97M-V": [-18.9, -14.7, -11.9], "spread": [3.6, 2.9, 2.5]}}, "notes_on_the_results": {"doubts": ["The layer that we call full hides 27% of the face, not counting the face's own groups, and has an opening 8.3 Å wide. Molecules in another form might fill that."]}}}, "precursor_on_a_full_layer": {"Mo(110)": {"note": "These take the layer as given, though r²SCAN+rVV10 doesn't show it to stay at 350 °C.", "whole_molecule": {"shortest_distances_Å": {"its H to an inhibitor's C": 2.7}, "height_of_its_Ru_above_the_undisturbed_layer's_highest_heavy_atom_Å": 3.6, "bader_charge_of_the_bound_molecule_e": 0.01, "binding_energy_eV": {"r²SCAN+rVV10": -0.55, "rev-vdW-DF2": -0.45, "optB88-vdW": -0.69, "spread": "0.24 eV (44%)"}, "vibrations": "estimated", "desorption": {"log10_rate_constant_per_second": {"r²SCAN+rVV10": ["at once", "at once", "at once"], "rev-vdW-DF2": ["at once", "at once", "at once"], "optB88-vdW": [11.4, 12.7, "at once"]}}}}}, "precursor_on_a_layer_with_one_molecule_missing": {"Mo(110)": {"note": "These take the layer as given, though r²SCAN+rVV10 doesn't show it to stay at 350 °C.", "whole_molecule": {"shortest_distances_Å": {"its C to an inhibitor's H": 2.49}, "height_of_its_Ru_above_the_undisturbed_layer's_highest_heavy_atom_Å": 2.7, "bader_charge_of_the_bound_molecule_e": 0.01, "binding_energy_eV": {"r²SCAN+rVV10": -0.66, "rev-vdW-DF2": -0.57, "optB88-vdW": -0.86, "spread": "0.29 eV (44%)"}, "vibrations": "estimated", "desorption": {"log10_prefactor_per_second_at_250_C": 18.2, "log10_rate_constant_per_second": {"r²SCAN+rVV10": [11.7, 13.0, "at once"], "rev-vdW-DF2": [12.8, "at once", "at once"], "optB88-vdW": [9.3, 11.1, 12.2], "spread": [3.5, null, null]}}}, "notes_on_the_results": {"doubts": ["The search met a form of the layer that lies 0.32 eV below the one that it was given, and its energies count from that."]}}, "SiOCH": "The cell holds one molecule, so this is the clean surface."}, "comparison": {"about": "These are calculated steps on ideal slabs, and no forecast of whether or where a film grows, even where the methods agree. A rule that we built on such steps called 22 of 50 published cases of selective deposition rightly (44%), where always saying “no selectivity” gets 25. What follows comes from the same states as the rates above. The precursor's uptake is how often an empty site gains it for at least a second. Where the bound molecule stays that long, every collision is assumed to count, less any that a calculated saddle before that state turns back. Otherwise it's the collisions times the chance of its likeliest reaction that leaves its central atom there. It has a range where a product can fall back or carry that atom off, or where the whole molecule, if it ignored its neighbours, would fill most sites but leaves within a second, as the further step that uses that state up takes a second or no time. Where r²SCAN+rVV10 has a by-product leave within that second, its calculated exit is the further step, and gives no range. By our own criterion the inhibitor stays where a lone molecule takes the layer's form within 100 s at 100 Pa, and then can't return to the gas within a second. A form that loses an H to a metal, or an acidic one to a bare metallic nitride's N or a metal's adsorbed O (whose hop to the metal is assumed), stays instead unless it's over 0.2 eV uphill in free energy, with that H adsorbed or gone as H₂ at 0.1 Pa, and always where we lack the H's energy. The layer is then taken to be complete, unless heat removes one of its molecules, or takes one over the top of a scission on a metal (other than a β hydrogen's), within a second, which may only thin it, and the precursor then has no rate. Nor has it where a form that wouldn't last crosses such a top, or loses one of two fragments other than H, sooner than it returns to the gas. Otherwise, where no form stays the surface is taken to be clean, though a few molecules may still break there, and where only another form does, whose layer wasn't calculated, the precursor has no rate. A layer is full by our own cut-off on what a further molecule gains, and a missing molecule's site is as it was before the inhibitor came. Further bonds, cross-links and reactions of a molecule's leftover ligands are left out, and only a few sorts of loss were searched. A form that has given off a by-product is assumed not to return, though on a hydroxylated oxide it might, by taking a neighbouring OH's proton.", "the_inhibitor's_fate": {"Mo(110)": {"note": "These leave out a possible way of decomposing, which wasn't searched.", "r²SCAN+rVV10": ["stays", "stays", "thins or decomposes"], "rev-vdW-DF2": ["stays", "stays but may not fill its layer", "thins or decomposes"], "optB88-vdW": ["stays", "stays", "thins or decomposes"]}, "SiOCH": {"note": "These leave out its decomposition, which has no calculated rate.", "r²SCAN+rVV10": ["stays", "stays", "stays"], "rev-vdW-DF2": ["stays", "stays", "stays"], "optB88-vdW": ["stays", "stays", "stays"], "HSE06-D3(BJ)": ["stays", "stays", "stays"], "ωB97M-V": ["stays", "stays", "stays"]}}, "log10_of_the_precursor's_uptake_on_Mo(110)_over_that_on_SiOCH": {"without the inhibitor": {"r²SCAN+rVV10": ["18.8 to 22.8", 18.6, 15.6], "rev-vdW-DF2": ["19.1 to 22.0", 17.8, 15.0], "optB88-vdW": ["14.4 to 18.1", 14.7, 12.4], "spread": [4.7, 3.9, 3.2]}}, "at_250_C": {"the inhibitor": "By r²SCAN+rVV10, on Mo(110) the inhibitor stays, and on SiOCH it stays. On Mo(110) heat breaks up a better-held molecule of the layer in very roughly 10^2 s (2 PC₄H₁₀O₃* → PC₄H₁₀O₂* + PC₄H₉O₃* + HO*, +0.2 eV), though its fragments may rejoin. What that leaves can differ from the calculated gap. On Mo(110) the layer may decompose far sooner than calculated, by a scission that wasn't searched. On SiOCH the layer that we call full hides only 27% of the face, not counting any groups of the face's own. On SiOCH no rate is given for the layer's loss by heat.", "without the inhibitor": "By r²SCAN+rVV10, on Mo(110) the precursor binds by 3.4 eV and stays, and is assumed to be taken up at every collision, which is an upper limit, as any barrier on its way in is left out. On Mo(110) its bound state already has a bond far longer than in the gas, and so is partly reacted. On SiOCH the precursor is taken up by reacting (O–H* + Ru(EtCp)₂ → O–Ru(EtCp)* + EtCpH), at under 10^-10 s⁻¹. On SiOCH part of that reaction's way has no calculated top, so the rate may be too high. Its calculated uptake is at least tenfold faster on Mo(110) by all 3 methods."}}, "run_times": {"about": "Measured hours of all the calculations that this pair draws on, most of which other records share. A card is a GPU.", "programs": ["dft", "dft", "PET-MAD-S 1.6.0", "dft-python", "simple-dftd3 1.7"], "r²SCAN+rVV10": {"core_hours": 2795.1, "card_hours": 1.07}, "rev-vdW-DF2": {"core_hours": 242.06}, "optB88-vdW": {"core_hours": 318.74}, "HSE06-D3(BJ)": {"core_hours": 1.66, "card_hours": 0.18}, "ωB97M-V": {"core_hours": 2.73, "card_hours": 0.38}, "searches, and other runs": {"core_hours": 1222.19, "card_hours": 0.22}}}